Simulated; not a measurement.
{"formula": "Ni20AlB14", "space_group": "Fm-3m", "property": "orbital make-up of the electronic states", "method": {"name": "r²SCAN, with Löwdin's projections of the states", "program": "our DFT code", "known_error": "In our tests on 61 crystals, our DFT code and VASP agreed within 0.05 eV on a centre and 1 point on a share nine times in ten, but another choice of orbitals often changes a share by 10 to 60% of itself, and typically moves a centre by 0.1 eV, or by 0.3 for an early metal's d and 0.7 for a metal's p."}, "notes": ["Our DFT code projects the states on free atoms' orbitals, made orthogonal by Löwdin's method, and our own script averages over energy, so counts and shares are approximate.", "A shell's centre is the mean energy of the middle 80% of its filled states, over all its element's atoms, and its marks are the means around their 10% and 90% points. Its count includes its share of the bonds, so a formally empty shell has one too.", "Energies are from the Fermi level, and states are counted down to −12 eV, or −17 for Al 3p and B 2p. A shell may have gaps between its marks, so its centre is a mean and needn't be a level. Weight in a distant band can pull a mark far out, and the centre too.", "Densities of states are of both spins, and are converged to about 5%, except beside narrow peaks and in dips. Those at the Fermi level are averaged over about 0.1 eV, so beside a steep edge they take in its tail.", "The rest of the states lies in shells that aren't named, such as most elements' outer s, or in no orbital, as between the atoms. Most metals' empty p shells aren't projected on, so their neighbours' counts and shares take in part of that weight."], "structure": {"cell": {"a": 10.579}, "sites": [["Ni", "32f", 0.3784, 0.3784, 0.3784], ["Ni", "48h", 0, 0.1672, 0.1672], ["Al", "4a", 0, 0, 0], ["B", "24e", 0.2765, 0, 0], ["B", "32f", 0.1895, 0.1895, 0.1895]], "relaxed_in": "r²SCAN", "starting_structure": "a calculated one from the Materials Project"}, "values": {"filled_shells": {"Ni 3d": {"electrons_per_atom": 8.8, "centre_eV": -2.5, "lower_mark_eV": -5.0, "upper_mark_eV": -0.9}, "Al 3p": {"electrons_per_atom": 2.3, "centre_eV": -4.9, "lower_mark_eV": -10.1, "upper_mark_eV": -1.5}, "B 2p": {"electrons_per_atom": 2.7, "centre_eV": -5.53, "lower_mark_eV": -10.0, "upper_mark_eV": -2.1}}, "states_at_the_fermi_level_per_eV_per_atom": 0.62, "mean_states_per_eV_per_atom_in_ranges_from_the_fermi_level": {"−1.5 to 0 eV": 1.03, "−0.3 to 0 eV": 0.44, "0 to 0.3 eV": 0.43, "0 to 1.5 eV": 0.28}, "shares_at_the_fermi_level_percent": {"Ni 3d": 68, "B 2p": 23, "Al 3p": 1, "the rest": 8}, "states_at_the_fermi_level_per_eV_per_atom_of_its_element": {"Ni 3d": 0.74, "Al 3p": 0.21, "B 2p": 0.35}}, "ground_state": {"method": "r²SCAN", "program": "our DFT code", "energy_above_hull_meV_per_atom": 32, "magnetic_order": "none"}, "notes_on_the_results": {"notes": ["Within 1.5 eV of the Fermi level the density of states, per eV and atom and averaged over about 0.1 eV, is highest (1.90) at −1.05 eV. It stays above half of that from −1.53 to −0.78 eV, which reaches beyond those 1.5 eV. Within 1.5 eV of the Fermi level it is lowest (0.076) at the upper end of that range."]}, "run_times": {"this_property": ["Our DFT code, r²SCAN single point with density of states (35 atoms, 6×6×6 k-mesh, 11×11×11 k-mesh for the density of states): 40 s on 16 vCPUs (AMD EPYC)."]}}